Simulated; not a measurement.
{"formula": "AgAlCr4S8", "space_group": "F-43m", "property": "refractive index and optical absorption", "method": {"name": "r²SCAN by independent particles, moved to HSE06's gap, without excitons, local fields, phonons or spin–orbit coupling", "program": "dft", "known_error": "We have no test on magnets, and in our tests on 54 other crystals with direct gaps over 1.2 eV, it missed the refractive index measured below the gap by 3% on average."}, "notes": ["In a magnet one shift for all transitions is crude, and those within an ion's own shell, which colour many such crystals, are missing. Its magnetic order, with its orbitals, has less symmetry than the given structure, and so adds to any difference between polarisations. Domains, or warmth, would average that part out.", "HSE06 can open a false gap in a magnetic chalcogenide, pnictide or intermetallic compound of V, Cr, Fe, Co or Ni that is really a metal, or make a real gap far too wide: in one of our tests three times the measured one.", "The onsets share the error of HSE06's gap. In our tests on 44 magnetic insulators of 3d metals, HSE06 missed the measured gap, mostly an edge of absorption, by 0.7 eV on average, and was usually too wide.", "The remaining notes are on the crystal's structure and ground state.", "r²SCAN can choose the wrong magnetic order, or give one to a crystal that really has none."], "caution": "Some of these results are doubtful; see the notes after them.", "values": {"refractive_index_at_long_wavelengths": 2.83, "electronic_permittivity": 8.01, "refractive_index_at_589_nm": 3.22, "abbe_number": null, "onset_of_direct_absorption_at_1_per_μm_eV": 2.39, "onset_above_band_gap_eV": 0.04, "onset_of_direct_absorption_at_10_per_μm_eV": 2.7, "direct_absorption_at_589_nm_per_μm": 0, "efficiency_of_an_ideal_solar_cell_0.5_μm_thick_by_direct_absorption_percent": 14.3}, "structure": {"cell": {"a": 10.09}, "sites": [["Ag", "4a", 0, 0, 0], ["Al", "4c", 0.25, 0.25, 0.25], ["Cr", "16e", 0.628, 0.628, 0.628], ["S", "16e", 0.3816, 0.3816, 0.3816], ["S", "16e", 0.8607, 0.8607, 0.8607]], "relaxed_in": "r²SCAN", "starting_structure": "a calculated one from the Materials Project"}, "ground_state": {"method": "r²SCAN", "program": "dft", "energy_above_hull_meV_per_atom": 0, "magnetic_order": "antiferromagnetic"}, "notes_on_the_results": {"notes": ["Every transition is moved up by 0.69 eV, which makes the least direct gap 2.37 eV, as in HSE06. That is also its band gap, to within 0.02 eV.", "The transition across r²SCAN's least direct gap is weak: its Kane energy 2|p|²/m is 0.38 eV, as a mean over polarisations. That is summed over the 3 transitions within about 0.03 eV of the lowest. The first transition at that point whose mean Kane energy is 1 eV or more lies 0.66 eV higher.", "The polarisations' onsets lie close together: their spread, from where one reaches 1 per μm to where all do, is 0.02 eV.", "Up to 9 eV, the mean ε₂, smoothed, has peaks of 9.9 at 3.3 eV, 11 at 4.6 eV and 8.3 at 6.2 eV.", "The mean index rises by 0.5826 from 656 to 486 nm, for an Abbe number of 3.8, which doesn't count, since the crystal absorbs at or near those wavelengths.", "Sunlight (AM1.5G) offers 8.2 mA/cm² above the band gap of 2.35 eV, of which a film 500 nm thick on a mirror, with no reflection at its front, absorbs 7.6. With only the radiative loss of a perfect absorber with that gap, a film's efficiency would be 14.3%.", "The order of its spins splits polarisations that the given structure makes alike, so the spread of the onsets is unsure, and the birefringence may owe something to that order.", "The remaining notes are on the crystal's structure and ground state.", "In its magnetic order, a distortion strains the crystal by up to 0.2%, which is averaged out in the structure that is given.", "Without a U, the gap in r²SCAN of a compound with moments on an open d shell can be several times too narrow."]}, "run_times": {"this_property": ["HSE06 single point with band energies (28 atoms, 18 k-points, bands at 5 k-points, spin-polarised): 4.0 min on 16 vCPUs (Intel Xeon).", "r²SCAN single point with independent-particle optics, 2 runs (28 atoms, 108 k-points, spin-polarised): 72 s (1 k-point for the optics, 84 empty bands) and 18 min (141 empty bands) on 16 vCPUs (AMD EPYC).", "Together these used 6.2 vCPU-hours."]}}